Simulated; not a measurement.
{"formula": "Rb3Rh2H9", "space_group": "P6_3/mmc", "property": "refractive index and optical absorption", "method": {"name": "r²SCAN by independent particles, moved to HSE06's gap, without excitons, local fields, phonons or spin–orbit coupling", "program": "dft", "known_error": "In our tests on 54 crystals with direct gaps over 1.2 eV, it missed the refractive index measured below the gap by 3% on average, while Abbe numbers were about a quarter too high, and absorption near the edge was often only half the measured."}, "notes": ["If this gap lies between the filled and the empty d levels of Rh, excitations within that shell can absorb light far below it.", "The onsets share the error of HSE06's gap. In our tests on 13 compounds of Ru, Rh or Os without moments, to which it gave under 2.3 eV, HSE06's gap was always wider than the measured one, by 0.35 eV on average.", "The remaining notes are on the crystal's structure and ground state.", "The gap in r²SCAN is typically 20 to 30% too narrow, by our tests."], "structure": {"cell": {"a": 5.955, "c": 14.841}, "sites": [["Rb", "2b", 0, 0, 0.25], ["Rb", "4f", "1/3", "2/3", 0.0876], ["Rh", "4f", "1/3", "2/3", 0.6652], ["H", "6h", 0.5357, 0.0714, 0.25], ["H", "12k", 0.2164, 0.4328, 0.5955]], "relaxed_in": "r²SCAN", "starting_structure": "a calculated one from the Alexandria database"}, "values": {"refractive_index_at_long_wavelengths": 1.78, "electronic_permittivity": 3.18, "refractive_index_at_589_nm": 1.83, "refractive_index_at_589_nm_by_polarisation": {"across c": 1.75, "along c": 1.97}, "birefringence_at_long_wavelengths": 0.186, "birefringence_at_589_nm": 0.218, "abbe_number": 22, "onset_of_direct_absorption_at_1_per_μm_eV": 3.67, "onset_above_band_gap_eV": 0.12, "onset_of_direct_absorption_at_10_per_μm_eV": 5.12, "direct_absorption_at_589_nm_per_μm": 0, "efficiency_of_an_ideal_solar_cell_0.5_μm_thick_by_direct_absorption_percent": 0.6}, "ground_state": {"method": "r²SCAN", "program": "dft", "energy_above_hull_meV_per_atom": 0, "magnetic_order": "none"}, "notes_on_the_results": {"notes": ["Every transition is moved up by 1.16 eV, which makes the least direct gap 3.59 eV, as in HSE06. The band gap in HSE06 is 3.56 eV, and without phonons nothing is absorbed between the two.", "The transition across r²SCAN's least direct gap, at M, is weak: its Kane energy 2|p|²/m is 0.03 eV, as a mean over polarisations (0.04 across c and 0.00 along c). That is summed over the 2 transitions within about 0.03 eV of the lowest. The first transition at that point whose mean Kane energy is 1 eV or more lies 1.50 eV higher.", "Some polarisation reaches 1 per μm at 3.65 eV, and at 3.75 eV all of them do, a spread of 0.10 eV. By axis, it is first reached at 3.65 eV across c and 3.75 eV along c.", "Up to 11 eV, the mean ε₂, smoothed by 0.1 eV, has peaks of 0.58 at 4.4 eV, 6.8 at 5.7 eV and 4.6 at 7.5 eV."]}, "run_times": {"this_property": ["HSE06 single point with band energies (28 atoms, 32 k-points, bands at 2 k-points): 31 s on 16 vCPUs (AMD EPYC).", "r²SCAN single point with independent-particle optics (28 atoms, 50 k-points, 183 bands, k·p interpolation between the k-points): 83 s on 4 vCPUs (AMD EPYC).", "r²SCAN single point with independent-particle optics (28 atoms, 50 k-points, 1 k-point for the optics, 62 empty bands): 21 s on 4 vCPUs (AMD EPYC).", "Together these used 15 vCPU-minutes."]}}